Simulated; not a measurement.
{"formula": "Cs2NbNiS4", "space_group": "Fddd", "property": "effective masses", "method": {"name": "r²SCAN+rVV10 without spin–orbit coupling or phonons, as the bare bands' conductivity masses, averaged over each edge's carriers at 300 K", "program": "The DFT code and BoltzTraP2 26.3.1"}, "notes": ["A carrier's mass is the harmonic mean over directions.", "The distance to the next band is the least at one k-point, among the states within 0.1 eV of the edge.", "The masses are averaged over magnetic domains.", "The moments are held in their order, which a real crystal may have lost at 300 K. Another order, even of nearly the same energy, can halve or double a heavy mass.", "Values are capped at 50 mₑ. A heavier mass is only rough, and the interpolation's noise can make it far too light.", "The remaining notes are on the crystal's structure and ground state.", "r²SCAN's large moments can open a gap in a chalcogenide or pnictide of Fe, Co or Ni that is really a metal, as FeSe is, though a real gap may also be over twice as wide.", "r²SCAN+rVV10 can choose the wrong magnetic order, or give one to a crystal that really has none."], "caution": "Some of these results are doubtful; see the notes after them.", "structure": {"origin_choice": 2, "cell": {"a": 5.582, "b": 13.78, "c": 24.763}, "sites": [["Cs", "16g", 0.125, 0.125, 0.4484], ["Ni", "8a", 0.125, 0.125, 0.125], ["Nb", "8b", 0.125, 0.125, 0.625], ["S", "32h", 0.1223, 0.2838, 0.3225]], "relaxed_in": "r²SCAN+rVV10", "starting_structure": "a calculated one from the Alexandria database"}, "values": {"electron_mass_mₑ": 16, "electron_masses_by_direction_mₑ": {"along a": 9.7, "along b": 13, "along c": "over 50"}, "electron_density_of_states_mass_mₑ": 13, "effective_density_of_conduction_states_at_300_K_per_cm3": 1.2e+21, "distance_to_the_next_conduction_band_of_its_spin_eV": 0.0, "hole_mass_mₑ": 23, "hole_masses_by_direction_mₑ": {"along a": 12, "along c": 34, "along b": "over 50"}, "hole_density_of_states_mass_mₑ": 11, "effective_density_of_valence_states_at_300_K_per_cm3": 9.7e+20, "distance_to_the_next_valence_band_of_its_spin_eV": 0.0}, "ground_state": {"method": "r²SCAN+rVV10", "program": "dft", "energy_above_hull_meV_per_atom": 14, "magnetic_order": "antiferromagnetic"}, "notes_on_the_results": {"notes": ["Electrons: 9.72 mₑ along a, 12.9 along b and 190 along c, with a harmonic mean of 16.1. Their density-of-states mass, with all bands and valleys, is 13.2 mₑ. At the edge's own wavevector, the next band of its spin lies 0.02 eV higher. Among the states within 0.1 eV of the edge, that vertical distance falls to zero.", "Holes: 11.9 mₑ along a, 33.6 along c and 55 along b, with a harmonic mean of 22.7. Their density-of-states mass, with all bands and valleys, is 11.4 mₑ. At the edge's own wavevector, the next band of its spin lies 0.06 eV lower. Among the states within 0.1 eV of the edge, that vertical distance falls to zero.", "The gap of these bands, 0.64 eV, is well under HSE06's, 2.56, but HSE06 can overstate the gaps of such compounds, so either may be the nearer.", "The magnetic cell is twice as large as the crystal's primitive cell. That folds the bands, so the next band can be the same one, brought from another wavevector."], "on_the_method": {"known_error": "We have no test on magnets or on bands as narrow as its electrons' and holes', whose masses depend strongly on the functional, and whose real carriers often hop as small polarons."}}, "run_times": {"this_property": ["r²SCAN+rVV10 single point with band energies, 5 runs (32 atoms, 60 k-points, spin-polarised): from 50 s (bands at 2 k-points) to 8.5 min (bands at 320 k-points) on 16 vCPUs, summing to 22 min.", "BoltzTraP2, band interpolation and Boltzmann transport (32 atoms, 16 bands, 259 irreducible k-points): 5 s on 4 vCPUs (Intel Xeon).", "Together these used 5.9 vCPU-hours."]}}